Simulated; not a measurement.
{"formula": "Sc4Pt3Sn", "space_group": "R-3m", "property": "orbital make-up of the electronic states", "method": {"name": "r²SCAN, with Löwdin's projections of the states", "program": "our DFT code", "known_error": "In our tests on 61 crystals, our DFT code and VASP agreed within 0.05 eV on a centre and 1 point on a share nine times in ten, but another choice of orbitals often changes a share by 10 to 60% of itself, and typically moves a centre by 0.1 eV, or by 0.3 for an early metal's d and 0.7 for a metal's p."}, "notes": ["Our DFT code projects the states on free atoms' orbitals, made orthogonal by Löwdin's method, and our own script averages over energy, so counts and shares are approximate.", "A shell's centre is the mean energy of the middle 80% of its filled states, over all its element's atoms, and its marks are the means around their 10% and 90% points. Its count includes its share of the bonds, so a formally empty shell has one too.", "Energies are from the Fermi level, and states are counted down to −12 eV, or −17 for Sc 3d, Sn 5s and Sn 5p. A shell may have gaps between its marks, so its centre is a mean and needn't be a level. Weight in a distant band can pull a mark far out, and the centre too.", "Densities of states are of both spins, and are converged to about 5%, except beside narrow peaks and in dips. Those at the Fermi level are averaged over about 0.1 eV, so beside a steep edge they take in its tail.", "The rest of the states lies in shells that aren't named, such as most elements' outer s, or in no orbital, as between the atoms. Most metals' empty p shells aren't projected on, so their neighbours' counts and shares take in part of that weight.", "The d shell of Sc is wide enough to take in part of the neighbours' states, so its weight in the filled states and at the Fermi level can be too high.", "These states are calculated without spin–orbit coupling, which would split Pt 5d and Sn 5p."], "structure": {"cell": {"a": 4.732, "c": 23.292}, "sites": [["Sc", "6c", 0, 0, 0.1172], ["Sc", "6c", 0, 0, 0.3695], ["Pt", "3a", 0, 0, 0], ["Pt", "6c", 0, 0, 0.2399], ["Sn", "3b", 0, 0, 0.5]], "relaxed_in": "r²SCAN", "starting_structure": "a calculated one from the Alexandria database"}, "values": {"filled_shells": {"Sc 3d": {"electrons_per_atom": 1.8, "centre_eV": -2.76, "lower_mark_eV": -5.1, "upper_mark_eV": -0.4}, "Pt 5d": {"electrons_per_atom": 9.0, "centre_eV": -3.74, "lower_mark_eV": -4.7, "upper_mark_eV": -2.3}, "Sn 5s": {"electrons_per_atom": 1.4, "centre_eV": -8.22, "lower_mark_eV": -9.4, "upper_mark_eV": -3.1}, "Sn 5p": {"electrons_per_atom": 3.2, "centre_eV": -3.28, "lower_mark_eV": -5.8, "upper_mark_eV": -0.9}}, "states_at_the_fermi_level_per_eV_per_atom": 0.58, "mean_states_per_eV_per_atom_in_ranges_from_the_fermi_level": {"−1.5 to 0 eV": 0.48, "−0.3 to 0 eV": 0.46, "0 to 0.3 eV": 0.7, "0 to 1.5 eV": 1.03}, "shares_at_the_fermi_level_percent": {"Sc 3d": 61, "Pt 5d": 13, "Sn 5p": 4, "Sn 5s": 1, "the rest": 21}, "states_at_the_fermi_level_per_eV_per_atom_of_its_element": {"Sc 3d": 0.71, "Pt 5d": 0.19, "Sn 5s": 0.033, "Sn 5p": 0.19}}, "ground_state": {"method": "r²SCAN", "program": "our DFT code", "energy_above_hull_meV_per_atom": 68, "magnetic_order": "none"}, "notes_on_the_results": {"notes": ["Within 1.5 eV of the Fermi level the density of states, per eV and atom and averaged over about 0.1 eV, is highest (1.92) at +1.45 eV. Within 1.5 eV of the Fermi level it is lowest (0.24) at −0.60 eV."]}, "run_times": {"this_property": ["Our DFT code, r²SCAN single point with density of states (8 atoms, 9×9×9 k-mesh, 16×16×16 k-mesh for the density of states): 26 s on 16 vCPUs (AMD EPYC)."]}}